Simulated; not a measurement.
{"formula": "NaPbMoF6", "space_group": "P-31c", "property": "Bader charges", "method": {"name": "r²SCAN+U (U = 2.7 eV on Mo), with Bader's analysis of the density", "program": "our DFT code", "known_error": "In our tests on over 100 crystals, our DFT code's and VASP's mean charges of an element differed by 0.01 e in the median, and by about 0.3 e at most, in perchlorates, where our DFT code's match a calculation with all the electrons."}, "notes": ["A Bader charge is not an oxidation state: in a salt it's usually smaller, and in an alloy it also counts how the atoms share the space.", "Our own script averages the atoms' charges, and gives any maximum of the density on a bond between two like atoms of a non-metal or metalloid to those atoms.", "The values leave out spin–orbit coupling.", "The remaining notes are on the crystal's structure and ground state.", "The gap in r²SCAN+U may be too narrow, but a U on Mo or W can also open a gap in a crystal that is really a metal.", "r²SCAN+U can choose the wrong magnetic order, or give one to a crystal that really has none."], "caution": "The crystal's structure or ground state is in some doubt; see the notes after the results.", "structure": {"cell": {"a": 5.721, "c": 10.18}, "sites": [["Na", "2c", "1/3", "2/3", 0.25], ["Pb", "2b", 0, 0, 0], ["Mo", "2d", "2/3", "1/3", 0.25], ["F", "12i", 0.027, 0.367, 0.639]], "relaxed_in": "r²SCAN+U (U = 2.7 eV on Mo)", "starting_structure": "a calculated one from the Alexandria database"}, "values": {"mean_charges_e": {"Na": 0.9, "Pb": 1.66, "Mo": 2.16, "F": -0.79}, "mean_basin_volumes_Å3": {"Na": 8.0, "Pb": 22.7, "Mo": 13.0, "F": 16.6}}, "ground_state": {"method": "r²SCAN+U", "program": "our DFT code", "energy_above_hull_meV_per_atom": 7, "magnetic_order": "ferromagnetic", "kind_of_order_is_decided_in_this_method": false}, "notes_on_the_results": {"notes": ["The remaining notes are on the crystal's structure and ground state.", "The magnetic order is undecided, since the lowest states are too close to rank with confidence.", "The gap depends on the order: in r²SCAN+U and on the same k-points, another state, with opposed spins and no net moment, has a gap that is 0.22 eV wider."]}, "run_times": {"this_property": ["Our DFT code, r²SCAN+U single point with Bader charges (18 atoms, 196 k-points, spin-polarised): 29 s on 16 vCPUs (Intel Xeon)."]}}